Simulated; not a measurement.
{"formula": "Zn3P2S8", "space_group": "P-4n2", "property": "relaxed structure and ground state", "method": {"name": "r²SCAN+rVV10", "program": "dft", "in_general": "The crystal is relaxed with density functional theory in a plane-wave PAW code, using r²SCAN+rVV10, with spin. That is r²SCAN, a meta-GGA functional, with the nonlocal rVV10 term for dispersion forces. DFT starts from a learned potential's guess (PET-MAD or PET-OMat) where that lies near the starting structure, and from the starting structure too where the guess goes far. A few collinear magnetic orders are tried wherever a moment survives, and the relaxation keeps the starting symmetry unless such an order lowers it. All this is at 0 K, for perfectly ordered crystals, without zero-point energy, spin–orbit coupling or a Hubbard U."}, "values": {"volume_Å3_per_atom": 20.98, "density_g_per_cm3": 3.13, "formation_energy_eV_per_atom": -0.581, "cohesive_energy_eV_per_atom": 3.41, "band_gap_eV": 2.64, "least_direct_gap_eV": 2.64, "magnetic_order": "none"}, "structure": {"cell": {"a": 7.754, "c": 9.074}, "sites": [["Zn", "2a", 0, 0, 0], ["Zn", "4h", 0, 0.5, 0.0158], ["P", "4f", 0.2429, 0.2571, 0.25], ["S", "8i", 0.0199, 0.7479, 0.8612], ["S", "8i", 0.0294, 0.2349, 0.3747]], "relaxed_in": "r²SCAN+rVV10", "starting_structure": "a measured one from the Crystallography Open Database", "before_relaxation": {"space_group": "P-4n2", "cell": {"a": 7.823, "c": 9.053}, "sites": [["Zn", "2a", 0, 0, 0], ["Zn", "4h", 0, 0.5, 0.0191], ["P", "4f", 0.2446, 0.2554, 0.25], ["S", "8i", 0.0216, 0.747, 0.8615], ["S", "8i", 0.0325, 0.234, 0.374]]}}, "measured": ["Measured at an unlisted temperature: a = 7.823 Å and c = 9.053 Å (Jörgens et al., Zeitschrift für anorganische und allgemeine Chemie 628, 1765, 2002; COD 1531661). The relaxed volume is 1.5% smaller. In the measured cell, the relaxed fractional coordinates put every atom within 0.03 Å of its measured place."], "notes_on_the_results": {"notes": ["Relaxed Zn₃P₂S₈: space group P-4n2, 26 atoms in the primitive cell, 20.98 Å³ per atom, 3.13 g/cm³", "Neighbours: Zn1 has 4 S at 2.33 Å [ZnS₄ tetrahedron, angles 107 to 115°]. Zn2 has 4 S (2 at 2.30 and 2 at 2.38 Å) [ZnS₄ tetrahedron, angles 103 to 129°]. P has 4 S (2 at 2.01 and 2 at 2.10 Å). S1 has 1 P at 2.10 Å and 2 Zn at 2.33 and 2.38 Å. S2 has 1 P at 2.01 Å and 1 Zn at 2.30 Å (P–S–Zn 104°). The shortest Zn–Zn distance is 3.88 Å.", "Formation energy: −0.581 eV per atom, from hcp Zn (space group P6_3/mmc), black P (space group Cmce; measured enthalpies usually start from red P or else from white P, which lies higher) and orthorhombic S₈ (space group Fddd).", "Magnetism: no moments survive from a start with parallel spins.", "Band gap (r²SCAN+rVV10): 2.64 eV, direct, at Γ."]}, "run_times": {"this_calculation": ["The learned potential PET-MAD, first guess at the structure, which DFT may not use (26 atoms): 10 s on 4 vCPUs (AMD EPYC).", "r²SCAN+rVV10 single point, 2 runs (26 atoms): 22 s (3×3×3 k-mesh, spin-polarised) and 23 s (72 k-points) on 4 vCPUs (Intel Xeon 6975P-C).", "r²SCAN+rVV10 relaxation (26 atoms, 3×3×3 k-mesh, 8 steps): 65 s on 4 vCPUs (AMD EPYC 7R13).", "r²SCAN+rVV10 single point with band energies, 2 runs (26 atoms, 3×3×3 k-mesh): 28 s (bands at 29 k-points) and 29 s (bands at 3 k-points) on 4 vCPUs.", "Together these used 12 vCPU-minutes."]}}